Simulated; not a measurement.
{"formula": "Rb3CuHg2F9", "space_group": "C2/m", "property": "relaxed structure and formation energy", "method": {"name": "r²SCAN+U (U = 3 eV on Cu)", "program": "dft", "known_error": "On oxides, oxysalts and halides of mono- and divalent Cu in our tests, each left out of the fit of its elements' energies, it missed measured formation enthalpies by 0.02 eV per atom on average. Its competing phases and elements may have used any of our builds. Put on one zero, their energies agreed within 0.13 meV per atom in nine of ten, but about one magnetic run in fifty ended in another state."}, "notes": ["A learned potential took the relaxation's first steps, and DFT finished it. No distortion of lower symmetry was looked for, except any that an order of spins or orbitals brings, so the crystal may be unstable against one.", "The values with spin–orbit coupling rest on a further run, with no atom moved and the spins started along c. All the others leave it out.", "The hull is built from a list of measured and predicted phases of these elements, in the same method. Most of those were relaxed by a learned potential and then loosely by DFT, which in a few left the potential's cell as it was.", "The energies of the metals with a U, and of O₂, F₂ and Cl₂, each have a shift that is fitted to measured formation enthalpies.", "A label such as Rb1 counts that element's sites, in the structure's order.", "The formation energy is relative to bcc Rb, Cu's fitted energy, solid Hg and F₂'s fitted energy.", "Our list of phases has no other structure of this formula, so none was compared.", "Its gap is called direct or indirect in the zone of the magnetic cell, which is twice as large as the crystal's primitive cell and folds its bands.", "In our tests on five chlorides and bromides, the gap in r²SCAN with a U was up to 1.5 eV too narrow. We have tested no fluoride, whose gap may be several eV too narrow.", "r²SCAN+U can choose the wrong magnetic order, or give one to a crystal that really has none.", "With a U, an order of the d orbitals can distort a crystal far more than it really does."], "caution": "Some of these results are doubtful; see the notes after them.", "structure": {"cell": {"a": 10.865, "b": 6.121, "c": 7.599, "beta": 90.76}, "sites": [["Rb", "2a", 0, 0, 0], ["Rb", "4i", 0.3301, 0, 0.6753], ["Cu", "2c", 0, 0, 0.5], ["Hg", "4i", 0.3391, 0, 0.1857], ["F", "2b", 0, 0.5, 0], ["F", "4e", 0.25, 0.25, 0], ["F", "4i", 0.1825, 0, 0.3655], ["F", "8j", 0.0579, 0.2231, 0.6608]], "relaxed_in": "r²SCAN+U (U = 3 eV on Cu)", "before_relaxation": {"source": "a calculated one from the Alexandria database", "space_group": "P-3m1", "cell": {"a": 6.28, "c": 7.734}, "sites": [["Rb", "1a", 0, 0, 0], ["Rb", "2d", "1/3", "2/3", 0.3307], ["Cu", "1b", 0, 0, 0.5], ["Hg", "2d", "1/3", "2/3", 0.8147], ["F", "3e", 0.5, 0, 0], ["F", "6i", 0.1545, 0.8455, 0.6506]]}}, "values": {"formation_energy_eV_per_atom": -2.253, "energy_above_hull_meV_per_atom": 7, "band_gap_eV": 1.72, "gap_is_direct": false, "least_direct_gap_eV": 2.08, "density_g_per_cm3": 5.86, "volume_Å3_per_atom": 16.84, "magnetic_order": "antiferromagnetic", "kind_of_order_is_decided_in_this_method": true, "net_moment_μB_per_formula_unit": 0.0, "formation_energy_with_spin_orbit_eV_per_atom": -2.245, "band_gap_with_spin_orbit_eV": 1.66, "dimensions_of_bonding": 3, "is_polar": false, "nearest_neighbours_Å": {"Cu–F": 1.93, "Hg–F": 2.2, "Rb–F": 2.83}, "neighbours": {"Rb1 and Rb2": "12 F at 2.83 to 3.39 Å [RbF₁₂ cuboctahedron]", "Cu": "6 F (4 at 1.93 and 2 at 2.24 Å) [CuF₆ octahedron, uneven bonds]", "Hg": "6 F at 2.20 to 2.33 Å [HgF₆ octahedron, angles 84 to 93°]", "F1 and F2": "2 Hg at 2.26 to 2.29 Å (180° apart) and 4 Rb at 3.04 to 3.12 Å", "F3": "1 Hg at 2.20 Å, 1 Cu at 2.24 Å (Hg–F–Cu 169°) and 4 Rb (1 at 2.83, 2 at 3.08 and 1 at 3.39 Å)", "F4": "1 Cu at 1.93 Å, 1 Hg at 2.33 Å (Cu–F–Hg 168°) and 4 Rb at 2.99 to 3.31 Å"}, "shortest_distances_of_other_pairs_Å": {"Rb–Hg": 3.72, "Rb–Cu": 3.8}, "lowest_mixture_of_other_formulas": [{"formula": "RbHgF3", "space_group": "Pnma", "share_of_atoms": 0.667, "formation_energy_eV_per_atom": -2.187, "structure_is_by_analogy": true}, {"formula": "RbCuF3", "space_group": "I4/mcm", "share_of_atoms": 0.333, "formation_energy_eV_per_atom": -2.406, "structure_is_from": "the Materials Project"}], "energy_above_that_mixture_meV_per_atom": 7}, "notes_on_the_results": {"notes": ["The crystal's relaxation began in space group P-3m1 with 15 atoms in the primitive cell, and didn't keep that symmetry.", "Through its 6 F, Cu shares corners with 6 Hg. Through its 6 F, Hg shares corners with 3 Cu and 3 Hg (Hg–F–Hg 180°). That count leaves out Rb.", "The RbHgF₃ in the mixture lies 11 meV per atom below a measured form, which is in space group Pm-3m (COD 1527534).", "Occupations of the d shells' natural orbitals, out of 1 for each spin, with U = 3 eV on Cu: Cu, majority 1.00 × 2, 0.99 × 3 and minority 1.00 × 3, 0.99, 0.22.", "The electrons with a U may settle in several states, and this is the lowest that a search found in this cell. The orbitals with a U have less symmetry than the starting structure, and the atoms were free to follow."]}, "run_times": {"relaxation_and_ground_state": ["The learned potential PET-MAD, first guess at the structure, which DFT may not use (15 atoms): 12 s on 4 vCPUs (AMD EPYC).", "r²SCAN+U single point (15 atoms, 36 k-points, spin-polarised): 25 s on 4 vCPUs (Intel Xeon).", "r²SCAN+U search for the lowest filling of the orbitals, 3 runs (spin-polarised, light settings): from 40 s (30 atoms, 8 k-points) to 3.2 min (15 atoms, 18 k-points) on 4 vCPUs (Intel Xeon), summing to 5.5 min.", "r²SCAN+U single point, 11 runs (15 atoms): from 14 s (36 k-points, light settings) to 42 s (36 k-points, spin-polarised) on 4 vCPUs (Intel Xeon), summing to 5.0 min.", "r²SCAN+U single point, 9 runs (spin-polarised): from 11 s (30 atoms, 18 k-points, light settings) to 37 s (30 atoms, 72 k-points) on 16 vCPUs (Intel Xeon), summing to 2.9 min.", "r²SCAN+U relaxation, 2 runs (15 atoms, 36 k-points, spin-polarised): 23 s (7 steps) and 28 s (6 steps) on 16 vCPUs (Intel Xeon).", "r²SCAN+U single point with band energies, 3 runs (30 atoms, spin-polarised): from 32 s (12 k-points, bands at 15 k-points) to 2.0 min (72 k-points, bands at 44 k-points) on 16 vCPUs (Intel Xeon), summing to 4.4 min.", "r²SCAN+U+SOC single point with band energies (30 atoms, 12 k-points, bands at 15 k-points): 81 s on 16 vCPUs (Intel Xeon).", "Together these used 3.3 vCPU-hours."]}}